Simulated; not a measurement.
{"formula": "Mg4NiAu3", "space_group": "P4/mmm", "property": "relaxed structure and formation energy", "method": {"name": "r²SCAN", "program": "dft", "known_error": "On alloys and other crystals with few anions or none in our tests, it missed measured formation enthalpies by 0.05 eV per atom and volumes by 1.5% on average. Its competing phases and elements may have used any of our builds. Put on one zero, their energies agreed within 0.13 meV per atom in nine of ten, but about one magnetic run in fifty ended in another state."}, "notes": ["A learned potential took the relaxation's first steps, and DFT finished it. No distortion of lower symmetry was looked for, except any that an order of spins or orbitals brings, so the crystal may be unstable against one.", "The values with spin–orbit coupling rest on a further run, with no atom moved. All the others leave it out.", "The hull is built from a list of measured and predicted phases of these elements, in the same method. Most of those were relaxed by a learned potential and then loosely by DFT, which in a few left the potential's cell as it was.", "In our tests the cohesive energies of 22 transition metals missed by 0.4 eV per atom on average, and a compound carries its elements' errors in proportion.", "The states at the Fermi level are averaged over about 0.1 eV.", "A label such as Mg1 counts that element's sites, in the structure's order.", "The formation energy is relative to hcp Mg, ferromagnetic fcc Ni and fcc Au.", "Our list of phases has no other structure of this formula, so none was compared."], "structure": {"cell": {"a": 3.219, "c": 12.782}, "sites": [["Mg", "2g", 0, 0, 0.1113], ["Mg", "2g", 0, 0, 0.3694], ["Ni", "1c", 0.5, 0.5, 0], ["Au", "1d", 0.5, 0.5, 0.5], ["Au", "2h", 0.5, 0.5, 0.2367]], "relaxed_in": "r²SCAN", "before_relaxation": {"source": "a calculated one from the Alexandria database", "space_group": "P4/mmm", "cell": {"a": 3.196, "c": 13.429}, "sites": [["Mg", "2g", 0, 0, 0.11], ["Mg", "2g", 0, 0, 0.3695], ["Ni", "1c", 0.5, 0.5, 0], ["Au", "1d", 0.5, 0.5, 0.5], ["Au", "2h", 0.5, 0.5, 0.2373]]}}, "values": {"formation_energy_eV_per_atom": -0.47, "energy_above_hull_meV_per_atom": 40, "cohesive_energy_eV_per_atom": 3.19, "band_gap_eV": 0.0, "states_at_fermi_level_per_eV_per_atom": 0.32, "unenhanced_sommerfeld_coefficient_mJ_per_K2_per_mol_of_atoms": 0.75, "density_g_per_cm3": 9.36, "volume_Å3_per_atom": 16.56, "magnetic_order": "none", "formation_energy_with_spin_orbit_eV_per_atom": -0.477, "band_gap_with_spin_orbit_eV": 0.0, "states_at_fermi_level_with_spin_orbit_per_eV_per_atom": 0.32, "dimensions_of_bonding": 3, "is_polar": false, "nearest_neighbours_Å": {"Mg–Ni": 2.68, "Mg–Au": 2.78}, "neighbours": {"Mg1": "4 Ni at 2.68 Å, 4 Au at 2.78 Å and 6 Mg (1 at 2.84, 4 at 3.22 and 1 at 3.30 Å)", "Mg2": "8 Au (4 at 2.82 and 4 at 2.84 Å) and 6 Mg (4 at 3.22, 1 at 3.30 and 1 at 3.34 Å)", "Ni": "8 Mg at 2.68 Å and 2 Au at 3.03 Å", "Au1": "8 Mg at 2.82 Å and 4 Au at 3.22 Å", "Au2": "8 Mg (4 at 2.78 and 4 at 2.84 Å), 1 Ni at 3.03 Å and 4 Au at 3.22 Å"}, "shortest_distances_of_other_pairs_Å": {"Ni–Ni": 3.22}, "lowest_mixture_of_other_formulas": [{"formula": "MgAu", "space_group": "Pm-3m", "share_of_atoms": 0.562, "formation_energy_eV_per_atom": -0.61, "structure_is_from": "the Materials Project"}, {"formula": "Mg5Au3", "space_group": "I4/mcm", "share_of_atoms": 0.25, "formation_energy_eV_per_atom": -0.542, "structure_is_from": "Alexandria"}, {"formula": "MgNi2", "space_group": "P6_3/mmc", "share_of_atoms": 0.188, "formation_energy_eV_per_atom": -0.167, "structure_is_from": "the Materials Project"}], "energy_above_that_mixture_meV_per_atom": 40}, "notes_on_the_results": {"notes": ["No lower state came from starting with parallel or opposed spins."]}, "run_times": {"relaxation_and_ground_state": ["The learned potential PET-OMat, first guess at the structure, which DFT may not use (8 atoms): 9 s on 4 vCPUs (AMD EPYC).", "r²SCAN single point, 9 runs: from 9 s (8 atoms, 64 k-points, spin-polarised) to 39 s (16 atoms, 128 k-points, spin-polarised, light settings) on 4 vCPUs (AMD EPYC), summing to 2.8 min.", "r²SCAN single point (16 atoms, 128 k-points, spin-polarised, light settings): 17 s on 16 vCPUs (AMD EPYC).", "r²SCAN relaxation (8 atoms, 256 k-points, 5 steps): 16 s on 4 vCPUs (AMD EPYC).", "r²SCAN relaxation (8 atoms, 676 k-points, 5 steps): 12 s on 16 vCPUs (AMD EPYC).", "r²SCAN single point with band energies (8 atoms, 324 k-points, bands at 175 k-points): 16 s on 4 vCPUs (AMD EPYC).", "r²SCAN single point with density of states (8 atoms, 243 k-points, 1,944-point k-mesh for the density of states): 16 s on 4 vCPUs (AMD EPYC).", "r²SCAN+SOC single point with density of states (8 atoms, 243 k-points, 1,944-point k-mesh for the density of states): 20 s on 16 vCPUs (AMD EPYC).", "Together these used 28 vCPU-minutes."]}}